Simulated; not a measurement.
{"formula": "LaCuOS", "space_group": "P4/nmm", "property": "point defect", "of": {"defect": "Zr on La's site"}, "method": {"name": "HSE06 supercell at one k-point, with the atoms held where r²SCAN left them after a search in PBEsol, and corrected for its size", "program": "VASP 6.6.1, with our DFT code for the band gap and the permittivities, and pydefect 0.10.1 for the correction"}, "notes": ["Charges from +1 to −1 were calculated, in a supercell of 64 atoms whose images lie 11.3 Å apart. There, at one mean-value k-point, away from Γ, VASP relaxed ten defect structures with PBEsol, and then, with r²SCAN, the best at each charge that the defect held. A relaxation stops, often at its first step in the second functional, once it is predicted to gain under 4 meV more in the first or 8 meV in the second, and that gain is counted. One that runs out of steps may have up to 50 meV left. The size correction (after Kumagai and Oba) uses a static permittivity of 17 to 23 by axis.", "Where Zr has a partly filled d or f shell, its levels are less sure, since its structures and spins come from semilocal functionals, and a hybrid too can misplace such a shell. Much of the conduction-band bottom lies on La, whose 4f levels r²SCAN misplaces, so the defect's levels are less sure than usual.", "Each charge's spin was chosen at a k-point that splits degenerate levels, and in PBEsol unless another came close there, so a higher one may be the true one. Only the nearest neighbours are listed, so longer bonds may be left out.", "The remaining notes are on the crystal's structure and ground state.", "r²SCAN puts Cu's and Ag's filled d levels too high, so such a compound's gap is typically 0.6 to 1.1 eV too narrow, and can close."], "caution": "Some of these results are doubtful; see the notes after them.", "structure": {"origin_choice": 2, "cell": {"a": 3.98, "c": 8.536}, "sites": [["La", "2c", 0.25, 0.25, 0.3515], ["Cu", "2a", 0.75, 0.25, 0], ["O", "2b", 0.75, 0.25, 0.5], ["S", "2c", 0.25, 0.25, 0.8419]], "relaxed_in": "r²SCAN", "starting_structure": "a measured one from the Crystallography Open Database"}, "values": {"host_band_gap_eV": 2.89, "stable_charges": [1, 0, -1], "transition_levels": [{"charges": "+1/0", "above_valence_band_eV": 1.61, "below_conduction_band_eV": 1.28}, {"charges": "0/-1", "above_valence_band_eV": 2.02, "below_conduction_band_eV": 0.88}]}, "ground_state": {"method": "r²SCAN", "program": "our DFT code", "energy_above_hull_meV_per_atom": 0, "magnetic_order": "none"}, "notes_on_the_results": {"notes": ["VASP then ran HSE06 on three of the defect's structures and on the perfect cell, with the atoms held. Those are the states that were stable in r²SCAN or might become so, with any other spin that lay lowest in PBEsol but that neither of the two could hold, and the hybrid hasn't tested any other charge. The valence-band top is the perfect cell's highest level, moved by r²SCAN's step from its k-point to the true top, and the gap of 2.9 eV is HSE06's by our DFT code.", "As the Fermi level rises through the gap, the defect's charge goes from +1 to 0, then −1. (+1/0) lies 1.61 eV above the valence-band top and 1.28 eV below the conduction-band bottom. (0/−1) lies 2.02 eV above the valence-band top and 0.88 eV below the conduction-band bottom.", "Counting from the valence-band top, the study from r²SCAN's energies, in the same gap, has (+1/0) at 1.60 eV; (0/−1) at 1.99 eV.", "At a charge of +1, it has 4 O at 2.04 Å, where La had 4 O at 2.36 Å and 4 S at 3.26 Å (of which 4 S are now 3.49 Å away), and lies 0.4 Å off the site, and 2 Cu atoms have moved 0.8 Å towards the defect's site. At a charge of 0, with one unpaired electron and 38% of the atoms' spin on one Zr, it has 4 O at 2.05 Å, where La had 4 O at 2.36 Å and 4 S at 3.26 Å (of which 4 S are now 3.62 Å away), and lies 0.5 Å off the site, and 2 Cu atoms have moved 1.1 Å towards the defect's site. At a charge of −1, it has 4 O at 2.06 Å, where La had 4 O at 2.36 Å and 4 S at 3.26 Å (of which 4 S are now 3.75 Å away), and lies 0.5 Å off the site, and 2 Cu atoms have moved 1.3 Å towards the defect's site.", "HSE06 often makes so wide a gap too narrow, by a few tenths of an eV or, in the widest, by over 2 eV, so levels may lie further from one edge or both than is given, and one just inside the true gap may be missed."], "on_the_method": {"known_error": "Twenty donors' levels were 0.13 eV from measured ones on average, but the eight deeper than 0.1 eV were 0.3 off and the worst 1.2."}}, "run_times": {"this_property": ["Our DFT code, r²SCAN single point (8 atoms, 64 k-points): 6 s on 4 vCPUs (AMD EPYC).", "Our DFT code, HSE06 single point (8 atoms, 64 k-points): 16 s on 16 vCPUs (AMD EPYC).", "Our DFT code, r²SCAN single point with band energies (8 atoms, 128 k-points, bands at 4 k-points): 6 s on 4 vCPUs (AMD EPYC).", "Our DFT code, r²SCAN DFPT Γ-point phonons, permittivity and Born charges with their ground state (8 atoms, 100 k-points, further k-points of its own for the field's response): 33 s on 16 vCPUs (AMD EPYC).", "pydefect, finite-size charge corrections, 11 runs: 2 to 4 s each on 4 vCPUs, summing to 30 s.", "Its runs, timed or not, include those on the perfect crystal, and the semilocal search for the defect's structures."]}}